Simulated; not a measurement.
{"formula": "MgIrGe", "space_group": "P-62m", "property": "Mössbauer parameters", "of": {"nucleus": "193Ir"}, "method": {"name": "r²SCAN", "program": "dft", "known_error": "These runs use's own PAW data, which differ from the ground state's."}, "notes": ["Spin–orbit coupling is left out, which can move the gradients at and beside Ir. In our tests it moved some heavy elements' by next to nothing, and Bi's in Bi₂Se₃ by over half."], "caution": "The crystal's structure or ground state is in some doubt; see the notes after the results.", "structure": {"cell": {"a": 6.585, "c": 3.81}, "sites": [["Mg", "3f", 0.4109, 0, 0], ["Ir", "3g", 0.7457, 0, 0.5], ["Ge", "1a", 0, 0, 0], ["Ge", "2d", "1/3", "2/3", 0.5]], "relaxed_in": "r²SCAN", "starting_structure": "a calculated one from the Alexandria database"}, "values": {"sites": {"Ir": {"isomer_shift_mm_per_s": -0.14, "quadrupole_splitting_mm_per_s": 3.19, "Vzz_1e21_V_per_m2": 20.7, "asymmetry": 0.01, "Vzz_axis": "along c"}}}, "ground_state": {"method": "r²SCAN", "program": "dft", "energy_above_hull_meV_per_atom": 63, "magnetic_order": "none"}, "notes_on_the_results": {"notes": ["The parameters are for atoms at rest. Velocities are for the γ ray of 73 keV. The splitting has the sign of eQVzz, for the ground level's tabulated quadrupole moment Q of +751 mb (Stone, IAEA, INDC(NDS)-0833, 2021).", "By Löwdin's projections in the DFT code, Ir's d orbitals hold 8.27 electrons, and dxy + dx²−y² − (dxz + dyz)/2 − dz² is −0.13, with z along the axis of Vzz. These counts move charge from anions to cations, so they compare only between sites with like neighbours, and to about 0.03 electron. A positive imbalance makes Vzz more positive, but uneven p orbitals, which aren't counted, often outweigh it.", "The isomer shift is against Ir metal, from the density at the nucleus by a straight line that is fitted to the measured shifts of 7 sites. So few sites make the known error itself unsure, and five of them are complex ions, which we calculated in salts of our own choice.", "The remaining notes are on the crystal's structure and ground state.", "The crystal lies 63 meV per atom above another structure of this formula, one from OQMD in space group Pnma."]}, "run_times": {"this_property": ["r²SCAN single point with electric field gradients (9 atoms, 3,549 k-points): 2.7 min on 4 vCPUs (Intel Xeon).", "r²SCAN single point with electric field gradients on a coarser k-mesh as a check (9 atoms, 1,700 k-points): 33 s on 4 vCPUs (Intel Xeon).", "r²SCAN single point (9 atoms, 832 k-points): 47 s on 4 vCPUs (Intel Xeon).", "Together these used 16 vCPU-minutes."]}}